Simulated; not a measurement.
{"formula": "Sr2CoSi2O7", "space_group": "P-42_1m", "property": "surface energy and band edges", "of": {"face": "(1 0 0)", "termination": "O, with Sr at 1.15 Å beneath it as cut"}, "method": {"name": "r²SCAN+U (U = 2.3 eV on Co) on a slab, with HSE06 for the band edges that are marked so", "program": "dft", "known_error": "Magnets with a gap are untested, and on ten faces of other crystals ionisation energies were on average 0.8 eV too low in r²SCAN and 0.4 eV off in HSE06, and up to 1.7 and 1.1 too low. No slab in those tests had a U."}, "notes": ["The slab was started in the crystal's magnetic order, and no other was tried at the face.", "The band edges are the crystal's own, and leave out the face's states in the gap.", "The moments are sizes, for each element's outermost atoms, however deep those lie. Each is within a sphere whose radius is about 0.4 of its atom's shortest bond, so a change in that bond at the face changes the value by that alone.", "The cut isn't flat, but goes round some atoms.", "The cut breaks 14.5 Sr–O (2.55 to 2.56 Å) and 4.8 Co–O (1.96 Å) bonds per nm², for the two new faces together.", "The slab is bare and stoichiometric. A learned potential (PET-OMat) chose its cut and starting positions, from which r²SCAN+U relaxed it, with its middle held. A reconstruction may have been missed.", "The remaining notes are on the crystal's structure and ground state.", "In our tests on oxides, the gap in r²SCAN with a U missed measured ones by 0.5 eV on average, and was about as often too wide as too narrow.", "r²SCAN+U can choose the wrong magnetic order, or give one to a crystal that really has none."], "caution": "Some of these results are doubtful; see the notes after them.", "structure": {"cell": {"a": 8.036, "c": 5.165}, "sites": [["Sr", "4e", 0.1658, 0.6658, 0.4934], ["Co", "2a", 0, 0, 0], ["Si", "4e", 0.3618, 0.8618, 0.0548], ["O", "2c", 0, 0.5, 0.8381], ["O", "4e", 0.3602, 0.8602, 0.7449], ["O", "8f", 0.0795, 0.1917, 0.7991]], "relaxed_in": "r²SCAN+U (U = 2.3 eV on Co)", "starting_structure": "a calculated one from the Materials Project", "slab": {"atoms": 72, "thickness_A": 24.1, "surface_cell": {"a": 5.17, "b": 8.04, "gamma": 90.0}}}, "values": {"surface_energy_J_per_m2": 1.31, "ionisation_energy_eV": 5.91, "electron_affinity_eV": 2.23, "ionisation_energy_hse06_eV": 6.44, "electron_affinity_hse06_eV": 1.92, "gap_at_face_eV": 2.86, "empty_surface_states_below_conduction_bottom_eV": 0.82, "tensile_surface_stress_averaged_over_directions_N_per_m": 0.9, "outer_atoms_move_out_from_slab_middle_A": {"O": -0.17}, "moment_within_spheres_of_topmost_atoms_μB": {"Co": 2.41}, "their_moment_within_spheres_in_the_crystal_μB": {"Co": 2.51}}, "ground_state": {"method": "r²SCAN+U", "program": "dft", "energy_above_hull_meV_per_atom": 0, "magnetic_order": "antiferromagnetic"}, "notes_on_the_results": {"notes": ["In HSE06 the crystal and the slab may have their open shells in different states, so its band edges are less sure.", "In the slab's middle, the orbitals that have a U started from the crystal's own filling. Near its faces they went on from a thinner slab's, which had started from that too. The free atoms were slightly shaken. Some or all of the outer Co ions ended in another filling than the crystal's. The outer ions' other fillings weren't searched, and one may lie lower."]}, "run_times": {"this_property": ["The learned potential PET-OMat, first guess at the structure, which DFT may not use (24 atoms): 12 s on 4 vCPUs (AMD EPYC).", "The learned potential PET-OMat, screening and relaxations of candidate slabs, 4 runs: from 4.5 min (at most 96 atoms, 1 face) to 12 min (at most 96 atoms, 8 faces) on 16 vCPUs (AMD EPYC), summing to 34 min.", "r²SCAN+U relaxation in a fixed cell, 12 runs (spin-polarised): from 30 s (24 atoms, 54 k-points, 5 steps) to 6.9 min (120 atoms, 4 k-points, cell with vacuum, 7 steps) on 16 vCPUs (AMD EPYC), summing to 38 min.", "r²SCAN+U single point, 15 runs (spin-polarised): from 16 s (24 atoms, 54 k-points) to 3.5 min (120 atoms, 9 k-points, cell with vacuum) on 16 vCPUs (AMD EPYC), summing to 21 min.", "r²SCAN+U single point, 2 runs (24 atoms, spin-polarised): 38 s (36 k-points) and 55 s (40 k-points) on 4 vCPUs (AMD EPYC).", "r²SCAN+U single point with band energies, 4 runs (spin-polarised, cell with vacuum): from 2.8 min (72 atoms, 8 k-points, bands at 22 k-points) to 9.8 min (144 atoms, 4 k-points, bands at 14 k-points) on 16 vCPUs (AMD EPYC), summing to 23 min.", "r²SCAN+U single point with band energies, 2 runs (24 atoms, bands at 1 k-point, spin-polarised): 19 s (16 k-points) and 30 s (36 k-points) on 4 vCPUs (AMD EPYC).", "HSE06 single point (24 atoms, 16 k-points, spin-polarised): 33 s on 16 vCPUs (AMD EPYC).", "HSE06 single point, unfinished (72 atoms, 4 k-points, spin-polarised, cell with vacuum): 5.0 h on 32 vCPUs (AMD EPYC).", "HSE06 single point, 2 runs (48 atoms, 6 k-points, spin-polarised, cell with vacuum): 65 min to 1.7 h each on 16 vCPUs (AMD EPYC).", "HSE06 single point, out of memory (96 atoms, 4 k-points, spin-polarised, cell with vacuum): 16 s on 32 vCPUs (AMD EPYC).", "Together these used 236 vCPU-hours.", "These runs were for 4 cuts of its faces together."]}}